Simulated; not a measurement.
{"formula": "BaBePH", "space_group": "P3m1", "property": "relaxed structure and formation energy", "method": {"name": "r²SCAN", "program": "dft", "known_error": "On compounds other than oxides and halides in our tests, it missed measured formation enthalpies by 0.06 eV per atom and volumes by 1.6% on average. Its competing phases and elements may have used any of our builds. Put on one zero, their energies agreed within 0.13 meV per atom in nine of ten, but about one magnetic run in fifty ended in another state."}, "notes": ["A learned potential took the relaxation's first steps, and DFT finished it. No distortion of lower symmetry was looked for, except any that an order of spins or orbitals brings, so the crystal may be unstable against one.", "The hull is built from a list of measured and predicted phases of these elements, in the same method. Most of those were relaxed by a learned potential and then loosely by DFT, which in a few left the potential's cell as it was.", "The formation energy leaves out zero-point energy, which matters with so much hydrogen.", "The formation energy is relative to bcc Ba, hcp Be, black P (measured enthalpies usually start from red P or else from white P, which lies higher) and H₂ molecules.", "Our list of phases has no other structure of this formula, so none was compared.", "The gap in r²SCAN is typically 20 to 30% too narrow, by our tests."], "structure": {"cell": {"a": 4.021, "c": 4.975}, "sites": [["Ba", "1a", 0, 0, 0], ["Be", "1b", "1/3", "2/3", 0.4498], ["P", "1c", "2/3", "1/3", 0.5261], ["H", "1b", "1/3", "2/3", 0.1585]], "relaxed_in": "r²SCAN", "before_relaxation": {"source": "a calculated one, made by putting other elements into a structure from the Materials Project or the Crystallography Open Database and relaxing it with the learned potential PET-OMat", "space_group": "P3m1", "cell": {"a": 4.038, "c": 4.964}, "sites": [["Ba", "1a", 0, 0, 0], ["Be", "1b", "1/3", "2/3", 0.4534], ["P", "1c", "2/3", "1/3", 0.5269], ["H", "1b", "1/3", "2/3", 0.1606]]}}, "values": {"formation_energy_eV_per_atom": -0.808, "energy_above_hull_meV_per_atom": 0, "cohesive_energy_eV_per_atom": 3.7, "band_gap_eV": 1.74, "gap_is_direct": false, "least_direct_gap_eV": 2.39, "density_g_per_cm3": 4.25, "volume_Å3_per_atom": 17.42, "magnetic_order": "none", "dimensions_of_bonding": 3, "is_polar": true, "nearest_neighbours_Å": {"Be–H": 1.45, "Be–P": 2.35, "Ba–H": 2.45}, "neighbours": {"Ba": "3 H at 2.45 Å, 3 Be at 3.22 Å and 3 P at 3.31 Å [3 more P at 3.50 Å]", "Be": "1 H at 1.45 Å and 3 P at 2.35 Å [BeHP₃, with angles of 99 and 117°]", "P": "3 Be at 2.35 Å and 3 Ba at 3.31 Å", "H": "1 Be at 1.45 Å and 3 Ba at 2.45 Å"}, "lowest_mixture_of_other_formulas": [{"formula": "BaBeH4", "space_group": "Pnma", "share_of_atoms": 0.375, "formation_energy_eV_per_atom": -0.528, "structure_is_by_analogy": true}, {"formula": "Ba2BeP2", "space_group": "Ibam", "share_of_atoms": 0.312, "formation_energy_eV_per_atom": -1.064, "structure_is_from": "our own calculations"}, {"formula": "BaBe2P2", "space_group": "I4/mmm", "share_of_atoms": 0.312, "formation_energy_eV_per_atom": -0.861, "structure_is_by_analogy": true}], "energy_above_that_mixture_meV_per_atom": -8}, "notes_on_the_results": {"notes": ["Through its 3 P and 3 H, Ba shares edges with 6 Ba and 3 Be, and corners with 6 Be. Through its 3 P and 1 H, Be shares edges with 3 Ba, and corners with 6 Ba and 6 Be (Be–P–Be 117°).", "The relaxed crystal is itself among the listed phases, one from our own calculations.", "No moments survive from a start with parallel spins.", "The band gap is indirect, from a point near k = (0.02, 0.01, 0.5) to M. The least direct gap lies at a point near k = (0.4, 0, 0.11). Here k is in the reciprocal axes of the conventional cell."]}, "run_times": {"relaxation_and_ground_state": ["r²SCAN single point, 2 runs (4 atoms): 4 s (486 k-points) and 5 s (144 k-points, spin-polarised) on 4 vCPUs (AMD EPYC).", "r²SCAN relaxation (4 atoms, 144 k-points, 5 steps): 4 s on 4 vCPUs (AMD EPYC).", "r²SCAN single point with band energies, 3 runs (4 atoms, 144 k-points): from 4 s (bands at 126 k-points) to 4 s (bands at 42 k-points) on 4 vCPUs (AMD EPYC), summing to 12 s.", "Together these used 1.7 vCPU-minutes."]}}